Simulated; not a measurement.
{"formula": "Zr3Zn5", "space_group": "Cmmm", "property": "relaxed structure and formation energy", "method": {"name": "r²SCAN", "program": "dft", "known_error": "On alloys and other crystals with few anions or none in our tests, it missed measured formation enthalpies by 0.05 eV per atom and volumes by 1.5% on average. Its competing phases and elements may have used any of our builds. Put on one zero, their energies agreed within 0.13 meV per atom in nine of ten, but about one magnetic run in fifty ended in another state."}, "notes": ["A learned potential took the relaxation's first steps, and DFT finished it. No distortion of lower symmetry was looked for, except any that an order of spins or orbitals brings, so the crystal may be unstable against one.", "The hull is built from a list of measured and predicted phases of these elements, in the same method. Most of those were relaxed by a learned potential and then loosely by DFT, which in a few left the potential's cell as it was.", "In our tests the cohesive energies of 22 transition metals missed by 0.4 eV per atom on average, and a compound carries its elements' errors in proportion.", "The states at the Fermi level are averaged over about 0.1 eV.", "A label such as Zr1 counts that element's sites, in the structure's order.", "The formation energy is relative to ω-Zr (lower in r²SCAN than its usual form) and hcp Zn."], "structure": {"cell": {"a": 6.708, "b": 9.176, "c": 4.525}, "sites": [["Zr", "2a", 0, 0, 0], ["Zr", "4j", 0, 0.2735, 0.5], ["Zn", "2b", 0.5, 0, 0], ["Zn", "4e", 0.25, 0.25, 0], ["Zn", "4h", 0.2301, 0, 0.5]], "relaxed_in": "r²SCAN", "before_relaxation": {"source": "a calculated one from the Alexandria database", "space_group": "Cmmm", "cell": {"a": 6.882, "b": 9.201, "c": 4.508}, "sites": [["Zr", "2a", 0, 0, 0], ["Zr", "4j", 0, 0.2703, 0.5], ["Zn", "2b", 0.5, 0, 0], ["Zn", "4e", 0.25, 0.25, 0], ["Zn", "4h", 0.2355, 0, 0.5]]}}, "values": {"formation_energy_eV_per_atom": -0.256, "energy_above_hull_meV_per_atom": 106, "cohesive_energy_eV_per_atom": 3.31, "band_gap_eV": 0.0, "states_at_fermi_level_per_eV_per_atom": 0.38, "unenhanced_sommerfeld_coefficient_mJ_per_K2_per_mol_of_atoms": 0.9, "density_g_per_cm3": 7.16, "volume_Å3_per_atom": 17.41, "magnetic_order": "none", "dimensions_of_bonding": 3, "is_polar": false, "nearest_neighbours_Å": {"Zr–Zn": 2.74, "Zn–Zn": 2.84}, "neighbours": {"Zr1": "10 Zn (4 at 2.74, 4 at 2.84 and 2 at 3.35 Å) and 4 Zr at 3.38 Å", "Zr2": "10 Zn at 2.76 to 3.07 Å and 4 Zr at 3.38 Å", "Zn1": "8 Zn (4 at 2.84 and 4 at 2.90 Å) and 6 Zr (4 at 3.07 and 2 at 3.35 Å)", "Zn2": "6 Zr (4 at 2.82 and 2 at 2.84 Å) and 6 Zn (2 at 2.84 and 4 at 3.22 Å)", "Zn3": "6 Zr (2 at 2.74, 2 at 2.76 and 2 at 2.95 Å) and 7 Zn (2 at 2.90, 1 at 3.09 and 4 at 3.22 Å)"}, "lowest_mixture_of_other_formulas": [{"formula": "ZrZn2", "space_group": "Fd-3m", "share_of_atoms": 0.75, "formation_energy_eV_per_atom": -0.374, "structure_is_from": "the Materials Project"}, {"formula": "ZrZn", "space_group": "Pm-3m", "share_of_atoms": 0.25, "formation_energy_eV_per_atom": -0.322, "structure_is_from": "the Materials Project"}], "energy_above_that_mixture_meV_per_atom": 106}, "notes_on_the_results": {"notes": ["Another structure of this formula, one from Alexandria in space group Cmcm, lies 60 meV per atom below the crystal. That structure has a formation energy of −0.316 eV per atom and 17.4 Å³ per atom, and is listed with 16 atoms in its primitive cell. On its own mesh of k-points, that structure's gap is zero in r²SCAN.", "No lower state came from starting with parallel or opposed spins."]}, "run_times": {"relaxation_and_ground_state": ["The learned potential PET-MAD, first guess at the structure, which DFT may not use (8 atoms): 11 s on 4 vCPUs (AMD EPYC).", "r²SCAN single point, 9 runs (8 atoms): from 13 s (72 k-points, spin-polarised) to 45 s (240 k-points, spin-polarised, light settings) on 4 vCPUs (Intel Xeon), summing to 3.8 min.", "r²SCAN single point, 3 runs (16 atoms, spin-polarised, light settings): from 10 s (120 k-points) to 14 s (144 k-points) on 16 vCPUs (Intel Xeon), summing to 37 s.", "r²SCAN relaxation (8 atoms, 256 k-points, 7 steps): 10 s on 16 vCPUs (Intel Xeon).", "r²SCAN single point with band energies (8 atoms, 288 k-points, bands at 274 k-points): 14 s on 16 vCPUs (Intel Xeon).", "Together these used 32 vCPU-minutes."]}}